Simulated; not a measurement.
{"formula": "K2RuONI5", "space_group": "Pnma", "property": "orbital make-up of the electronic states", "method": {"name": "r²SCAN+rVV10, with Löwdin's projections of the states", "program": "our DFT code", "known_error": "In our tests on 61 crystals, our DFT code and VASP agreed within 0.05 eV on a centre and 1 point on a share nine times in ten, but another choice of orbitals often changes a share by 10 to 60% of itself, and typically moves a centre by 0.1 eV, or by 0.3 for an early metal's d and 0.7 for a metal's p."}, "notes": ["Our DFT code projects the states on free atoms' orbitals, made orthogonal by Löwdin's method, and our own script averages over energy, so counts and shares are approximate.", "A shell's centre is the mean energy of the middle 80% of its filled states, over all its element's atoms, and its marks are the means around their 10% and 90% points. Its count includes its share of the bonds, so a formally empty shell has one too.", "What a shell has below the lowest energy that is counted, as in the 2s bands of N, O and F, is left out, so its count can be short.", "Energies are from the valence-band top, and states are counted down to −12 eV, or −17 for K 3p. A shell may have gaps between its marks, so its centre is a mean and needn't be a level. Weight in a distant band can pull a mark far out, and the centre too.", "The shares of the highest filled and the lowest empty state are means over any states that are degenerate with them. Those within 0.3 eV can differ, since a flatter band nearby can outweigh that state.", "The rest of the states lies in shells that aren't named, such as most elements' outer s, or in no orbital, as between the atoms. Most metals' empty p shells aren't projected on, so their neighbours' counts and shares take in part of that weight.", "These states are calculated without spin–orbit coupling, which would split I 5p.", "The remaining notes are on the crystal's structure and ground state.", "The gap of a halide in r²SCAN+rVV10 is typically 25 to 35% too narrow, by our tests.", "With spin–orbit coupling a gap in r²SCAN+rVV10 is usually too narrow, so it needn't be nearer the real one than the gap without."], "caution": "The crystal's structure or ground state is in some doubt; see the notes after the results.", "structure": {"cell": {"a": 14.663, "b": 11.529, "c": 7.714}, "sites": [["K", "8d", 0.1415, 0.0006, 0.1537], ["Ru", "4c", 0.1081, 0.25, 0.6816], ["O", "4c", 0.4673, 0.25, 0.0757], ["N", "4c", 0.0195, 0.25, 0.535], ["I", "4c", 0.0017, 0.25, 0.9735], ["I", "4c", 0.2218, 0.25, 0.4001], ["I", "4c", 0.261, 0.25, 0.8877], ["I", "8d", 0.1104, 0.0129, 0.6879]], "relaxed_in": "r²SCAN+rVV10", "starting_structure": "a calculated one from the Materials Project"}, "values": {"filled_shells": {"K 3p": {"electrons_per_atom": 6.0, "centre_eV": -13.1, "lower_mark_eV": -13.1, "upper_mark_eV": -13.1}, "Ru 4d": {"electrons_per_atom": 6.8, "centre_eV": -2.52, "lower_mark_eV": -5.4, "upper_mark_eV": -0.3}, "O 2p": {"electrons_per_atom": 3.9, "centre_eV": -7.27, "lower_mark_eV": -9.2, "upper_mark_eV": -2.3}, "N 2p": {"electrons_per_atom": 2.7, "centre_eV": -8.19, "lower_mark_eV": -9.1, "upper_mark_eV": -3.4}, "I 5p": {"electrons_per_atom": 5.4, "centre_eV": -1.53, "lower_mark_eV": -3.2, "upper_mark_eV": -0.3}}, "shares_within_0.3_eV_of_the_valence_band_top_percent": {"I 5p": 77, "Ru 4d": 21, "the rest": 1}, "shares_within_0.3_eV_of_the_conduction_band_bottom_percent": {"Ru 4d": 41, "I 5p": 36, "N 2p": 11, "O 2p": 5, "the rest": 7}, "shares_of_the_highest_filled_state_percent": {"I 5p": 97, "Ru 4d": 2}, "shares_of_the_lowest_empty_state_percent": {"Ru 4d": 46, "I 5p": 42, "N 2p": 2, "O 2p": 2, "the rest": 9}}, "ground_state": {"method": "r²SCAN+rVV10", "program": "our DFT code", "energy_above_hull_meV_per_atom": 59, "magnetic_order": "none"}, "notes_on_the_results": {"notes": ["The highest energy at which K 3p holds most of the states is −13.04 eV, and the next band begins 0.65 eV above that.", "The remaining notes are on the crystal's structure and ground state.", "The ground state's band edges weren't searched for again with spin–orbit coupling, so its gap with that may be too wide."]}, "run_times": {"this_property": ["Our DFT code, r²SCAN+rVV10 single point with density of states (40 atoms, 36 k-points, 140-point k-mesh for the density of states): 2.4 min on 16 vCPUs (AMD EPYC)."]}}